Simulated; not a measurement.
{"formula": "Mg5CdS6", "space_group": "C2/m", "property": "point defect", "of": {"defect": "Li on Mg's site", "site": ["Mg", "4g", 0, 0.3349, 0]}, "method": {"name": "HSE06 supercell at one k-point, with the atoms held where r²SCAN left them after a search in PBEsol, and corrected for its size", "program": "VASP 6.6.1, with our DFT code for the band gap and the permittivities, and pydefect 0.10.1 for the correction", "known_error": "Only two deep acceptors' levels were checked, which were 0.06 and 0.13 eV deeper than measured."}, "notes": ["This Li has no valence electron left to give once the defect's charge is −1, so at +1 the further holes are on the host's atoms. Only the nearest neighbours are listed, so longer bonds may be left out.", "The remaining notes are on the crystal's structure and ground state.", "The gap in r²SCAN is typically 20 to 30% too narrow, by our tests."], "caution": "Some of these results are doubtful; see the notes after them.", "values": {"host_band_gap_eV": 3.06, "stable_charges": [1, -1], "transition_levels": [{"charges": "+1/-1", "above_valence_band_eV": 0.25, "below_conduction_band_eV": 2.82}]}, "structure": {"cell": {"a": 6.436, "b": 11.143, "c": 6.434, "beta": 109.52}, "sites": [["Mg", "2a", 0, 0, 0], ["Mg", "4g", 0, 0.3349, 0], ["Mg", "4h", 0, 0.1674, 0.5], ["Cd", "2d", 0, 0.5, 0.5], ["S", "4i", 0.244, 0, 0.7561], ["S", "8j", 0.2448, 0.1704, 0.2466]], "relaxed_in": "r²SCAN", "starting_structure": "a calculated one from the Alexandria database"}, "ground_state": {"method": "r²SCAN", "program": "our DFT code", "energy_above_hull_meV_per_atom": 26, "magnetic_order": "none"}, "notes_on_the_results": {"notes": ["Charges from +1 to −1 were calculated, in a supercell of 48 atoms whose images lie 9.8 Å apart. There, at one mean-value k-point, away from Γ, VASP relaxed eleven defect structures with PBEsol, and then, with r²SCAN, the best at each charge that the defect held. A relaxation stops, often at its first step in the second functional, once it is predicted to gain under 4 meV more in the first or 8 meV in the second, and that gain is counted. One that runs out of steps may have up to 50 meV left. The size correction (after Kumagai and Oba) uses a static permittivity of 16.6 to 16.9 by axis. Of three sites it is on the one that is lowest at a charge of −1, by 0.00 and 0.01 eV in PBEsol. Its other charges were started only there, and on another site its levels may differ.", "VASP then ran HSE06 on three of the defect's structures and on the perfect cell, with the atoms held. Those are the states that were stable in r²SCAN or might become so, and the hybrid hasn't tested any other charge. The valence-band top is the perfect cell's highest level, moved by r²SCAN's step from its k-point to the true top, and the gap of 3.1 eV is HSE06's by our DFT code.", "As the Fermi level rises through the gap, the defect's charge goes from +1 to −1. (+1/−1) lies 0.25 eV above the valence-band top and 2.82 eV below the conduction-band bottom. It takes more than one electron at once (negative U), and there the charge 0 lies 0.22 eV higher by a hydrogen-like estimate.", "Counting from the valence-band top, the study from r²SCAN's energies, in the same gap, has (+1/−1) at 0.19 eV.", "At a charge of −1, it has 6 S at 2.61 to 2.71 Å, where Mg had 6 S at 2.59 to 2.64 Å. At a charge of +1, it has 6 S at 2.44 to 2.83 Å, where Mg had 6 S at 2.59 to 2.64 Å, and lies 0.4 Å off the site, and 2 S atoms have moved 0.7 Å towards the defect's site, and two S have formed a bond of 2.17 Å.", "HSE06 often makes so wide a gap too narrow, by a few tenths of an eV or, in the widest, by over 2 eV, so levels may lie further from one edge or both than is given, and one just inside the true gap may be missed."]}, "run_times": {"this_property": ["Our DFT code, r²SCAN single point (12 atoms, 36 k-points): 10 s on 4 vCPUs (AMD EPYC).", "Our DFT code, HSE06 single point with band energies (12 atoms, 36 k-points, bands at 3 k-points): 44 s on 16 vCPUs (AMD EPYC).", "Our DFT code, r²SCAN single point with band energies (12 atoms, 100 k-points, bands at 4 k-points): 17 s on 4 vCPUs (AMD EPYC).", "Our DFT code, r²SCAN DFPT Γ-point phonons, permittivity and Born charges with their ground state (12 atoms, 80 k-points, further k-points of its own for the field's response): 46 s on 16 vCPUs (AMD EPYC).", "pydefect, finite-size charge corrections, 17 runs: 2 to 3 s each on 4 vCPUs (AMD EPYC), summing to 44 s.", "Its runs, timed or not, include those on the perfect crystal, and the semilocal search for the defect's structures."]}}